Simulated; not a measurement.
{"formula": "Eu2SeI2", "space_group": "R-3m", "property": "magnetocrystalline anisotropy and orbital moments", "method": {"name": "r²SCAN with spin–orbit coupling, by second variation with a local stand-in for r²SCAN's exchange–correlation kernel in the spins' response", "program": "dft", "known_error": "On insulators of Gd and Eu in our tests, the results that passed our checks missed the measured anisotropy by up to 0.4 meV for each such atom."}, "notes": ["These values belong to the calculated collinear order, which may well not be the real one, and another order would have others.", "The finest k-mesh has 800 points, with 107 empty bands and a smearing of 0.05 eV.", "The remaining notes are on the crystal's structure and ground state.", "r²SCAN can make the volume of a compound of divalent Eu 5% too small.", "r²SCAN puts europium's filled 4f states too high, so the real gap may be much wider than r²SCAN's.", "With spin–orbit coupling a gap in r²SCAN+rVV10 is usually too narrow, so it needn't be nearer the real one than the gap without.", "r²SCAN+rVV10 can choose the wrong magnetic order, or give one to a crystal that really has none."], "caution": "Some of these results are doubtful; see the notes after them.", "structure": {"cell": {"a": 4.446, "c": 31.926}, "sites": [["Eu", "6c", 0, 0, 0.3869], ["Se", "3a", 0, 0, 0], ["I", "6c", 0, 0, 0.2197]], "relaxed_in": "r²SCAN+rVV10", "starting_structure": "a calculated one from the Alexandria database"}, "values": {"anisotropy_constant_MJ_per_m3": null}, "ground_state": {"method": "r²SCAN+rVV10", "program": "dft", "energy_above_hull_meV_per_atom": 23, "magnetic_order": "ferromagnetic", "kind_of_order_is_decided_in_this_method": false}, "notes_on_the_results": {"notes": ["None of the figures below is given as a value, since it is an oxide, a chalcogenide or a halide of Eu with under 0.5 eV of gap in r²SCAN, which is often false, as semilocal functionals put Eu's filled f levels too high, and then spoils the anisotropy.", "Spin–orbit coupling is added to the collinear state by second variation. In r²SCAN the spin moments within atomic spheres are Eu 6.88, Se −0.07, I −0.04 μB. The net spin moment gives μ₀M = 0.90 T. Without spin–orbit coupling, and on a rough k-mesh, the gap is about 0.2 eV.", "The spins come out lying in the plane at right angles to c. Along c they cost 0.267 meV per magnetic atom more, so K = −0.47 MJ/m³, to within about 0.02 from the k-points and their smearing.", "Orbital moments within atomic spheres, in second variation, with the spins along c and then along a, and positive where parallel to the atom's spin: Eu −0.059 and −0.064; I 0.002 and 0.002 μB.", "Nor is the anisotropy settled, since in the self-consistent runs with spin–orbit coupling it has next to no gap.", "The remaining notes are on the crystal's structure and ground state.", "The magnetic order is undecided, since the lowest states are too close to rank with confidence."]}, "run_times": {"this_property": ["r²SCAN single point with force-theorem magnetic anisotropy, 2 runs (5 atoms, 100 k-points, spin-polarised): 35 s and 81 s (800-point k-mesh for the non-self-consistent bands) on 4 vCPUs (Intel Xeon).", "pymatgen, Ewald sums of magnetic dipoles: 1 s on 4 vCPUs (Intel Xeon).", "r²SCAN+SOC single point, 2 runs (5 atoms, 800 k-points): 2.9 to 7.9 min each on 16 vCPUs (Intel Xeon).", "Together these used 3.0 vCPU-hours."]}}